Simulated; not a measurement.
{"series": "The ions of MCp(allyl), in the gas", "what_changes": "the central atom, M", "about": "These values are gathered from the members' own records, and the series may have further members that aren't given here. A pair of members is compared in the methods that have both. The methods disagree on it if two put it in opposite orders, each by more than any stated margin, and it's otherwise too close to tell if one is within that margin. Signs are counted likewise. A percentage is null where the mean size is within the margin. Agreement between methods doesn't show that they're right.", "quantities": [{"quantity": "the vertical ionisation energy, in eV", "methods_and_checks": ["Single points in PySCF, in a triple-zeta basis with diffuse functions (quadruple zeta for CCSD(T)), on ωB97X-D3(BJ) structures, with a shared spin–orbit shift and, unless the value is vertical, zero-point energy. A member may never have been made. The check that follows covers only the members that are marked as within it. On 24 measured vertical ionisation energies of transition metals' compounds (d⁰ and d¹⁰ halides and oxides, metallocenes and two carbonyls), ωB97M-V is off by a mean of 0.22 eV (2.3%), which passes the limit of 5% that was set beforehand, as do its trends."], "members": [{"member": "MoCp(allyl)", "note": "The methods disagree on the spin of MoCp(allyl): the singlet is lower in B2GP-PLYP-D3(BJ), by up to 0.10 eV. The relaxed MoCp(allyl) is taken as the triplet in every method.", "ωB97M-V": 6.55, "PBE0-D3(BJ)": 6.51, "r²SCAN-D4": 6.44, "B2GP-PLYP-D3(BJ)": 6.43}, {"member": "RuCp(allyl)", "ωB97M-V": 6.96, "PBE0-D3(BJ)": 6.91, "r²SCAN-D4": 6.9, "B2GP-PLYP-D3(BJ)": 7.07}, {"member": "NiCp(allyl)", "note": "The double hybrid lies 0.93 eV outside the other functionals' range for this value. Either side may be wrong, as where one determinant describes a species badly. In the reference determinant of B2GP-PLYP-D3(BJ), NiCp(allyl)⁺ at the neutral's structure is a mixture of spins (⟨S²⟩ is 1.14, against 0.75 for a pure doublet), which makes B2GP-PLYP-D3(BJ) less sure.", "ωB97M-V": 6.94, "PBE0-D3(BJ)": 6.81, "r²SCAN-D4": 6.8, "B2GP-PLYP-D3(BJ)": 7.87}, {"member": "PdCp(allyl)", "ωB97M-V": 7.17, "PBE0-D3(BJ)": 7.06, "r²SCAN-D4": 6.97, "B2GP-PLYP-D3(BJ)": 7.11, "CCSD(T)": 7.24}], "agreement": {"margin": 0.05, "all methods": {"on_each_member's_sign": {"agree": 4, "disagree": 0}, "on_each_pair's_order": {"agree": 3, "disagree": 2, "too_close_to_tell": 1}}, "PBE0-D3(BJ) against ωB97M-V": {"on_each_member's_sign": {"agree": 4, "disagree": 0}, "on_each_pair's_order": {"agree": 5, "disagree": 0, "too_close_to_tell": 1}, "mean_difference": -0.0825, "mean_absolute_difference_as_percent_of_the_mean_size": 1.2, "mean_absolute_difference_in_changes_between_members_as_percent_of_their_mean_size": 17.6}, "r²SCAN-D4 against ωB97M-V": {"on_each_member's_sign": {"agree": 4, "disagree": 0}, "on_each_pair's_order": {"agree": 5, "disagree": 0, "too_close_to_tell": 1}, "mean_difference": -0.127, "mean_absolute_difference_as_percent_of_the_mean_size": 1.8, "mean_absolute_difference_in_changes_between_members_as_percent_of_their_mean_size": 23.9}, "B2GP-PLYP-D3(BJ) against ωB97M-V": {"on_each_member's_sign": {"agree": 4, "disagree": 0}, "on_each_pair's_order": {"agree": 3, "disagree": 1, "too_close_to_tell": 2}, "mean_difference": 0.215, "mean_absolute_difference_as_percent_of_the_mean_size": 4.4, "mean_absolute_difference_in_changes_between_members_as_percent_of_their_mean_size": 176.6}}}, {"quantity": "the adiabatic ionisation energy, in eV", "methods_and_checks": ["Single points in PySCF, in a triple-zeta basis with diffuse functions (quadruple zeta for CCSD(T)), on ωB97X-D3(BJ) structures, with a shared spin–orbit shift and, unless the value is vertical, zero-point energy. A member may never have been made. Each ion has the lowest form that any start reached. Other isomers weren't searched for, and may lie lower. The check that follows covers only the members that are marked as within it. On 23 measured adiabatic ionisation energies of transition metals' compounds (small oxides, carbonyls, Cp compounds and three monofluorides), ωB97M-V is off by a mean of 0.22 eV (2.9%), which passes the limit of 5% that was set beforehand, as do its trends."], "members": [{"member": "MoCp(allyl)", "note": "The methods disagree on the spin of MoCp(allyl): the singlet is lower in B2GP-PLYP-D3(BJ), by up to 0.10 eV. The relaxed MoCp(allyl) is taken as the triplet in every method. The methods disagree on the spin of MoCp(allyl)⁺: the doublet is lower in B2GP-PLYP-D3(BJ), by up to 0.11 eV. The relaxed MoCp(allyl)⁺ is taken as the quartet in every method.", "ωB97M-V": 6.04, "PBE0-D3(BJ)": 5.94, "r²SCAN-D4": 5.91, "B2GP-PLYP-D3(BJ)": 6.06}, {"member": "RuCp(allyl)", "ωB97M-V": 6.71, "PBE0-D3(BJ)": 6.63, "r²SCAN-D4": 6.59, "B2GP-PLYP-D3(BJ)": 6.7}, {"member": "NiCp(allyl)", "note": "NiCp(allyl)⁺ has 1 new C–C contact at a bonding distance (1.55 Å). So this value isn't comparable with an intact ion's. The methods disagree on the form of NiCp(allyl)⁺: another is lower in PBE0-D3(BJ) and r²SCAN-D4, by up to 0.70 eV. In r²SCAN-D4 the adiabatic ionisation energy is above the vertical one, by up to 0.48 eV in electronic energy, which a method's own lowest structures and states couldn't give. These are single points on ωB97X-D3(BJ)'s, so at least one of the two values is poor there.", "ωB97M-V": 6.75, "PBE0-D3(BJ)": 6.78, "r²SCAN-D4": 7.34, "B2GP-PLYP-D3(BJ)": 7.21}, {"member": "PdCp(allyl)", "ωB97M-V": 6.9, "PBE0-D3(BJ)": 6.81, "r²SCAN-D4": 6.75, "B2GP-PLYP-D3(BJ)": 6.86, "CCSD(T)": 6.98}], "agreement": {"margin": 0.05, "all methods": {"on_each_member's_sign": {"agree": 4, "disagree": 0}, "on_each_pair's_order": {"agree": 4, "disagree": 1, "too_close_to_tell": 1}}, "PBE0-D3(BJ) against ωB97M-V": {"on_each_member's_sign": {"agree": 4, "disagree": 0}, "on_each_pair's_order": {"agree": 4, "disagree": 0, "too_close_to_tell": 2}, "mean_difference": -0.06, "mean_absolute_difference_as_percent_of_the_mean_size": 1.1, "mean_absolute_difference_in_changes_between_members_as_percent_of_their_mean_size": 15.3}, "r²SCAN-D4 against ωB97M-V": {"on_each_member's_sign": {"agree": 4, "disagree": 0}, "on_each_pair's_order": {"agree": 4, "disagree": 1, "too_close_to_tell": 1}, "mean_difference": 0.0475, "mean_absolute_difference_as_percent_of_the_mean_size": 3.8, "mean_absolute_difference_in_changes_between_members_as_percent_of_their_mean_size": 85.1}, "B2GP-PLYP-D3(BJ) against ωB97M-V": {"on_each_member's_sign": {"agree": 4, "disagree": 0}, "on_each_pair's_order": {"agree": 4, "disagree": 1, "too_close_to_tell": 1}, "mean_difference": 0.107, "mean_absolute_difference_as_percent_of_the_mean_size": 2.0, "mean_absolute_difference_in_changes_between_members_as_percent_of_their_mean_size": 58.4}}}, {"quantity": "the adiabatic electron affinity, in eV", "methods_and_checks": ["Single points in PySCF, in a triple-zeta basis with diffuse functions (quadruple zeta for CCSD(T)), on ωB97X-D3(BJ) structures, with a shared spin–orbit shift and, unless the value is vertical, zero-point energy. A member may never have been made. Each ion has the lowest form that any start reached. Other isomers weren't searched for, and may lie lower. The check that follows covers only the members that are marked as within it. On 36 measured adiabatic electron affinities of transition metals' compounds (mostly oxides and carbonyls, with only two halides), ωB97M-V is off by a mean of 0.20 eV (9.8%), which passes the limit of 12% that was set beforehand, as do its trends."], "members": [{"member": "MoCp(allyl)", "note": "The methods disagree on the spin of MoCp(allyl): the singlet is lower in B2GP-PLYP-D3(BJ), by up to 0.10 eV. The relaxed MoCp(allyl) is taken as the triplet in every method. The quartet of MoCp(allyl)⁻ lies too close to its doublet to be sure of its spin.", "ωB97M-V": 0.68, "PBE0-D3(BJ)": 0.73, "r²SCAN-D4": 0.84, "B2GP-PLYP-D3(BJ)": 0.95}, {"member": "RuCp(allyl)", "ωB97M-V": 0.64, "PBE0-D3(BJ)": 0.65, "r²SCAN-D4": 0.73, "B2GP-PLYP-D3(BJ)": 0.68}, {"member": "NiCp(allyl)", "ωB97M-V": 0.48, "PBE0-D3(BJ)": 0.43, "r²SCAN-D4": 0.18, "B2GP-PLYP-D3(BJ)": 0.08}, {"member": "PdCp(allyl)", "note": "PdCp(allyl)⁻ has 1 stretched or broken Pd–C bond (3.14 Å). So this value isn't comparable with an intact ion's.", "ωB97M-V": 0.5, "PBE0-D3(BJ)": 0.47, "r²SCAN-D4": 0.5, "B2GP-PLYP-D3(BJ)": 0.24, "CCSD(T)": 0.32}], "agreement": {"margin": 0.05, "all methods": {"on_each_member's_sign": {"agree": 4, "disagree": 0}, "on_each_pair's_order": {"agree": 4, "disagree": 0, "too_close_to_tell": 2}}, "PBE0-D3(BJ) against ωB97M-V": {"on_each_member's_sign": {"agree": 4, "disagree": 0}, "on_each_pair's_order": {"agree": 4, "disagree": 0, "too_close_to_tell": 2}, "mean_difference": -0.005, "mean_absolute_difference_as_percent_of_the_mean_size": 6.1, "mean_absolute_difference_in_changes_between_members_as_percent_of_their_mean_size": 45.9}, "r²SCAN-D4 against ωB97M-V": {"on_each_member's_sign": {"agree": 4, "disagree": 0}, "on_each_pair's_order": {"agree": 4, "disagree": 0, "too_close_to_tell": 2}, "mean_difference": -0.0125, "mean_absolute_difference_as_percent_of_the_mean_size": 23.9, "mean_absolute_difference_in_changes_between_members_as_percent_of_their_mean_size": 198.6}, "B2GP-PLYP-D3(BJ) against ωB97M-V": {"on_each_member's_sign": {"agree": 4, "disagree": 0}, "on_each_pair's_order": {"agree": 4, "disagree": 0, "too_close_to_tell": 2}, "mean_difference": -0.0875, "mean_absolute_difference_as_percent_of_the_mean_size": 42.2, "mean_absolute_difference_in_changes_between_members_as_percent_of_their_mean_size": 312.2}}}, {"quantity": "the peak of the total cross section for ionisation by electrons, in Å²", "methods_and_checks": ["The binary-encounter-Bethe (BEB) model, on PySCF's Hartree–Fock orbitals with its threshold moved to DFT's ionisation energy, or on G₀W₀'s levels from ωB97X-D3(BJ). Both have core potentials beyond Ne. On 1 measured peak cross section of a transition metal's compound, BEB on Hartree–Fock's levels is off by 0.30 Å² (2.0%), but that is too few to judge."], "members": [{"member": "MoCp(allyl)", "note": "The methods disagree on the spin of MoCp(allyl): the singlet is lower in B2GP-PLYP-D3(BJ), by up to 0.10 eV. The relaxed MoCp(allyl) is taken as the triplet in every method.", "BEB on Hartree–Fock's levels": 24.3, "BEB on G₀W₀'s levels": 28.3}, {"member": "RuCp(allyl)", "BEB on Hartree–Fock's levels": 24.2, "BEB on G₀W₀'s levels": 28.6}, {"member": "NiCp(allyl)", "BEB on Hartree–Fock's levels": 20.0, "BEB on G₀W₀'s levels": 24.4}, {"member": "PdCp(allyl)", "BEB on Hartree–Fock's levels": 23.7, "BEB on G₀W₀'s levels": 27.9}], "agreement": {"BEB on G₀W₀'s levels against BEB on Hartree–Fock's levels": {"on_each_member's_sign": {"agree": 4, "disagree": 0}, "on_each_pair's_order": {"agree": 5, "disagree": 1}, "mean_difference": 4.25, "mean_absolute_difference_as_percent_of_the_mean_size": 18.4, "mean_absolute_difference_in_changes_between_members_as_percent_of_their_mean_size": 10.4}}}, {"quantity": "the mean static electronic polarisability, in Å³", "methods_and_checks": ["ωB97M-V without its VV10 term, in PySCF, with all electrons in x2c-TZVPPall and diffuse functions. The polarisability is the electronic part alone, from the dipole in small static fields. The check that follows covers only the members that are marked as within it. On 16 measured polarisabilities (of hydrides, halides, three metallocenes and OsO4), ωB97M-V is off by a mean of 0.31 Å³ (3.6%), which passes the limit of 6% that was set beforehand, as do its trends."], "members": [{"member": "MoCp(allyl)", "note": "The methods disagree on the spin of MoCp(allyl): the singlet is lower in B2GP-PLYP-D3(BJ), by up to 0.10 eV. The relaxed MoCp(allyl) is taken as the triplet in every method.", "ωB97M-V": 19.1}, {"member": "RuCp(allyl)", "ωB97M-V": 18.0}, {"member": "NiCp(allyl)", "ωB97M-V": 17.1}, {"member": "PdCp(allyl)", "ωB97M-V": 18.9}]}]}